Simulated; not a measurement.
{"formula": "Mg4Cu", "space_group": "I4/m", "property": "relaxed structure and formation energy", "method": {"name": "r²SCAN", "program": "dft", "known_error": "On alloys and other crystals with few anions or none in our tests, it missed measured formation enthalpies by 0.05 eV per atom and volumes by 1.5% on average. Its competing phases and elements may have used any of our builds. Put on one zero, their energies agreed within 0.13 meV per atom in nine of ten, but about one magnetic run in fifty ended in another state."}, "notes": ["A learned potential took the relaxation's first steps, and DFT finished it. No distortion of lower symmetry was looked for, except any that an order of spins or orbitals brings, so the crystal may be unstable against one.", "The hull is built from a list of measured and predicted phases of these elements, in the same method. Most of those were relaxed by a learned potential and then loosely by DFT, which in a few left the potential's cell as it was.", "In our tests the cohesive energies of 22 transition metals missed by 0.4 eV per atom on average, and a compound carries its elements' errors in proportion.", "The states at the Fermi level are averaged over about 0.1 eV.", "The formation energy is relative to hcp Mg and fcc Cu.", "Our list of phases has no other structure of this formula, so none was compared."], "values": {"formation_energy_eV_per_atom": -0.013, "energy_above_hull_meV_per_atom": 44, "cohesive_energy_eV_per_atom": 2.16, "band_gap_eV": 0.0, "states_at_fermi_level_per_eV_per_atom": 0.3, "unenhanced_sommerfeld_coefficient_mJ_per_K2_per_mol_of_atoms": 0.72, "density_g_per_cm3": 2.75, "volume_Å3_per_atom": 19.44, "magnetic_order": "none", "dimensions_of_bonding": 3, "is_polar": false, "nearest_neighbours_Å": {"Mg–Cu": 2.72}, "neighbours": {"Mg": "2 Cu at 2.72 Å (72° apart) and 10 Mg at 3.11 to 3.18 Å [distorted anticuboctahedron]", "Cu": "8 Mg at 2.72 Å [cube]"}, "shortest_distances_of_other_pairs_Å": {"Cu–Cu": 3.18}, "lowest_mixture_of_other_formulas": [{"formula": "Mg2Cu", "space_group": "Fddd", "share_of_atoms": 0.6, "formation_energy_eV_per_atom": -0.095, "structure_is_from": "the Materials Project"}, {"formula": "Mg", "share_of_atoms": 0.4}], "energy_above_that_mixture_meV_per_atom": 44}, "structure": {"cell": {"a": 7.815, "c": 3.184}, "sites": [["Mg", "8h", 0.229, 0.4219, 0], ["Cu", "2a", 0, 0, 0]], "relaxed_in": "r²SCAN", "before_relaxation": {"source": "a calculated one from the Alexandria database", "space_group": "I4/m", "cell": {"a": 7.986, "c": 3.122}, "sites": [["Mg", "8h", 0.2291, 0.4233, 0], ["Cu", "2a", 0, 0, 0]]}}, "notes_on_the_results": {"notes": ["The relaxed crystal is itself among the listed phases, one from Alexandria.", "No moments survive from a start with parallel spins."]}, "run_times": {"relaxation_and_ground_state": ["The learned potential PET-MAD, first guess at the structure, which DFT may not use (5 atoms): 11 s on 4 vCPUs (AMD EPYC).", "r²SCAN single point, 4 runs (5 atoms): from 5 s (375 k-points, light settings) to 9 s (1,029 k-points) on 4 vCPUs, summing to 30 s.", "r²SCAN relaxation, 2 runs (5 atoms, 5 steps): 4 s (375 k-points) and 5 s (1,029 k-points) on 16 vCPUs (AMD EPYC).", "r²SCAN single point with band energies (5 atoms, 648 k-points, bands at 317 k-points): 22 s on 4 vCPUs (Intel Xeon Platinum 8259CL).", "Together these used 6.6 vCPU-minutes."]}}